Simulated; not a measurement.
{"formula": "MgGa2GeN4", "space_group": "I-42m", "property": "lattice thermal conductivity", "of": {"temperature_K": 600}, "method": {"name": "the phonons' Boltzmann equation with three-phonon, four-phonon and isotope scattering, and wave-like tunnelling between branches, on forces from r²SCAN", "program": "The DFT code, phono3py 4.13 and FourPhonon 1.3, with our own scripts for the force constants", "known_error": "In our test of r²SCAN near 300 K on 44 crystals that are bonded in three dimensions, it lay typically 13% above single crystals' measured values and 50% above polycrystals', and one in ten was off by a factor of 2."}, "notes": ["The crystal is taken as perfectly ordered, and any mixing of its elements on one kind of site, as in a solid solution, would usually lower the conductivity, and greatly if their masses differ widely.", "The conductivity is a mean over directions, for the perfect lattice as it is at 0 K, whether or not that survives to this temperature.", "The force constants were fitted to the forces in 140 randomly displaced supercells, with Born charges found by perturbation theory with r²SCAN.", "The strongest bonds set the cubic forces' share, which says little of a loosely held atom.", "The carriers' medians are weighted by the heat that each mode carries, and that of the free path needn't be the product of the other two. These medians follow whichever modes still carry the heat, so more scattering can raise them.", "Branches are counted from the lowest at each wavevector.", "The phonons' mesh has 1,210 wavevectors, and a listed mode's share of the heat is that of all its equivalent wavevectors together. The modes nearest Γ also stand for the longer waves that the mesh misses, so their shares, and those of the lowest frequencies, depend on the mesh.", "Tunnelling between branches is in the conductivity, and is left out of the shares of the heat and of the medians.", "The grains' walls are taken to scatter every phonon. The values by axis within one grain have the bulk crystal's tunnelling.", "Wavevectors q are in the reciprocal axes of the conventional cell.", "The remaining notes are on the crystal's structure and ground state.", "The gap in r²SCAN is typically 20 to 30% too narrow, by our tests."], "structure": {"cell": {"a": 4.574, "c": 8.815}, "sites": [["Mg", "2a", 0, 0, 0], ["Ga", "4d", 0, 0.5, 0.25], ["Ge", "2b", 0, 0, 0.5], ["N", "8i", 0.2319, 0.2319, 0.3742]], "relaxed_in": "r²SCAN", "starting_structure": "a calculated one from the Alexandria database"}, "values": {"conductivity_W_per_m_K": 38, "conductivity_by_axis_W_per_m_K": {"a": 38, "b": 38, "c": 38}, "isotopically_pure_conductivity_W_per_m_K": 39, "conductivity_in_100_nm_grains_W_per_m_K": 17, "conductivity_by_axis_within_one_100_nm_grain_W_per_m_K": {"a": 17, "b": 17, "c": 18}, "frequency_below_which_heat_is_carried_in_100_nm_grains_cm-1": {"50%": 126, "90%": 236}, "percent_of_heat_by_the_lowest_three_branches_in_100_nm_grains": 78, "lattice_thermal_diffusivity_mm2_per_s": 12, "isochoric_heat_capacity_MJ_per_m3_K": 3.23, "heat_carriers": {"median_free_path_nm": 120, "median_speed_km_per_s": 4.5, "median_lifetime_ps": 25, "percent_of_heat_capacity_that_carries_half_the_heat": 1.2}, "frequency_below_which_heat_is_carried_cm-1": {"50%": 98, "90%": 179}, "percent_of_heat_by_frequency_cm-1": {"0 to 50": 15, "50 to 75": 18, "75 to 100": 18, "100 to 125": 19, "125 to 150": 14, "150 to 175": 6, "175 to 200": 3, "200 to 225": 2, "225 to 250": 2, "over 250": 4}, "percent_of_heat_by_branch": {"1": 34, "2": 28, "3": 27, "4": 2, "5": 2, "6": 1, "7 to 24": 6}, "modes_that_carry_the_most_heat": [{"branch": 1, "at": "q = (1/11, 0, 0)", "equivalent_wavevectors": 4, "frequency_cm-1": 31, "speed_km_per_s": 4.7, "lifetime_ps": 290, "percent_of_heat": 4.3}, {"branch": 3, "at": "q = (1/11, 0, 1/5)", "equivalent_wavevectors": 8, "frequency_cm-1": 81, "speed_km_per_s": 7.8, "lifetime_ps": 51, "percent_of_heat": 4.0}, {"branch": 3, "at": "q = (1/11, 0, 0)", "equivalent_wavevectors": 4, "frequency_cm-1": 47, "speed_km_per_s": 7.0, "lifetime_ps": 100, "percent_of_heat": 3.5}, {"branch": 3, "at": "q = (1/11, 1/11, 0)", "equivalent_wavevectors": 4, "frequency_cm-1": 72, "speed_km_per_s": 7.5, "lifetime_ps": 86, "percent_of_heat": 2.9}, {"branch": 2, "at": "q = (1/11, 0, 0)", "equivalent_wavevectors": 4, "frequency_cm-1": 36, "speed_km_per_s": 5.3, "lifetime_ps": 100, "percent_of_heat": 1.9}, {"branch": 2, "at": "q = (2/11, 1/11, 1/5)", "equivalent_wavevectors": 16, "frequency_cm-1": 72, "speed_km_per_s": 4.5, "lifetime_ps": 46, "percent_of_heat": 1.7}, {"branch": 3, "at": "q = (2/11, 1/11, 1/5)", "equivalent_wavevectors": 16, "frequency_cm-1": 133, "speed_km_per_s": 7.3, "lifetime_ps": 17, "percent_of_heat": 1.6}, {"branch": 3, "at": "q = (0, 0, 1/5)", "equivalent_wavevectors": 2, "frequency_cm-1": 51, "speed_km_per_s": 6.7, "lifetime_ps": 86, "percent_of_heat": 1.6}], "heat_capacity_weighted_anharmonic_linewidth_percent_of_frequency": 0.97, "cubic_forces_at_classical_thermal_displacements_percent_of_harmonic": 20, "four_phonon_percent_of_heat_carrying_phonons_scattering": 6, "tunnelling_percent_of_conductivity": 1}, "ground_state": {"method": "r²SCAN", "program": "dft", "energy_above_hull_meV_per_atom": 24, "magnetic_order": "none"}, "notes_on_the_results": {"notes": ["The conductivity would be 6% higher without four-phonon scattering, and unchanged in the relaxation-time approximation.", "Our own correction for the longest sound waves, which phono3py's mesh samples poorly, gives 11% of the conductivity.", "By the fitted force constants, the lowest optical mode at Γ is 208 cm⁻¹, moving the atoms mostly along c, with 97% of its kinetic energy on Ga; and the lowest mode of the waves that double the cell, at q = (1/2, 0, 1/2), is 133 cm⁻¹, with 50% of its kinetic energy on Ga, 36% on Ge and 14% on N.", "A separate calculation of its harmonic spectrum, by frozen waves, found no imaginary mode at its own wavevectors."]}, "run_times": {"this_property": ["Drawing of randomly displaced supercells: 2 s on 4 vCPUs (AMD EPYC).", "r²SCAN single point, 142 runs: from 7 s (32 atoms, 2×2×2 k-mesh) to 26 s (40 atoms, 12 k-points) on 4 vCPUs (AMD EPYC), summing to 34 min.", "r²SCAN single point, 2 runs (40 atoms, 16 k-points): 9 s each on 16 vCPUs (AMD EPYC).", "r²SCAN DFPT permittivity and Born charges with their ground state (8 atoms, 147 k-points, further k-points of its own for the field's response): 25 s on 4 vCPUs (AMD EPYC).", "phono3py and FourPhonon, phonon Boltzmann transport with three-phonon scattering and randomly sampled four-phonon processes, after a fit of force constants to given forces (8 atoms, 1,210 three-phonon q-points): 3.9 min on 16 vCPUs (AMD EPYC).", "Together these used 3.4 vCPU-hours."]}}